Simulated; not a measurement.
{"formula": "LaFeO3", "space_group": "R-3c", "property": "band gap", "method": {"name": "HSE06, without phonons or spin–orbit coupling", "program": "dft", "known_error": "In our tests on 44 magnetic insulators of 3d metals, HSE06 missed the measured gap, mostly an edge of absorption, by 0.7 eV on average, and was usually too wide."}, "notes": ["Excitations within a partly filled d shell can absorb light far below this gap.", "Coordinates of k are in the reciprocal axes of the conventional cell.", "The remaining notes are on the crystal's structure and ground state.", "A real form can lie above another if it is made at high pressure or temperature. DFT can also misrank two forms, as r²SCAN puts rutile above anatase, and hcp Co above bcc.", "r²SCAN+U can choose the wrong magnetic order, or give one to a crystal that really has none."], "values": {"band_gap_eV": 3.73, "gap_type": "direct", "valence_top_at": "zone-boundary point k = (0.5, 0, 0.5)", "conduction_bottom_at": "zone-boundary point k = (0.5, 0, 0.5)", "least_direct_gap_eV": 3.73, "sizes_of_the_largest_moments_within_atomic_spheres_μB": {"Fe": 3.97}}, "measured": ["Measured on LaFeO3 (orthorhombic perovskite, Pnma): ordered moment 4.4 μB (for Fe, neutron diffraction).", "Measured on LaFeO3 (Pnma): ordered moment 4.6 μB (for Fe).", "Measured on LaFeO3 (Pnma): ordered moment 4 μB (for Fe, 290 K, neutron powder diffraction)."], "structure": {"cell": {"a": 5.596, "c": 13.454}, "sites": [["La", "6a", 0, 0, 0.25], ["Fe", "6b", 0, 0, 0], ["O", "18e", 0.4301, 0, 0.25]], "relaxed_in": "r²SCAN+U (U = 2.5 eV on Fe)", "starting_structure": "a measured one from the Crystallography Open Database"}, "ground_state": {"method": "r²SCAN+U", "program": "dft", "energy_above_hull_meV_per_atom": 6, "band_gap_eV": 2.76, "magnetic_order": "antiferromagnetic"}, "notes_on_the_results": {"notes": ["The remaining notes are on the crystal's structure and ground state.", "The crystal lies 6 meV per atom above another structure of this formula, a measured one (COD 1561805) in space group Pnma."]}, "run_times": {"this_property": ["HSE06 single point (10 atoms, 4×4×4 k-mesh, spin-polarised): 12 s on 16 vCPUs (AMD EPYC)."]}}